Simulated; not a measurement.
{"material": "amorphous Hf₆₈Si₃₂ oxide", "nominal_atomic_percent": {"Hf": 22.67, "O": 66.67, "Si": 10.67}, "how_its_cells_were_made": "The learned potential PET-MAD-S 1.6 cooled 6 melts of about 102 atoms (starting temperature 4300 to 4400 K) at 94 to 98 K/ps, with its pressure corrected to DFT's, to 45% of their starting temperature, and then to 300 K in a few ps. VASP, in r²SCAN+rVV10 without spin, then relaxed each glass's atoms and volume at 0 K. Springs kept the hot anions from pairing. So fast a quench leaves more disorder than a real glass has, and the composition may really crystallise or unmix.", "cell": "Number 1 of 6. One cell's values scatter about the glass's.", "atoms_in_the_cell": {"Hf": 23, "O": 68, "Si": 11}, "structure": {"method": "A learned potential's quench, last relaxed in r²SCAN+rVV10 by our DFT code.", "cubic_cell_side_angstrom": 10.893, "positions_angstrom": {"Hf": [[1.04, 8.44, 1.74], [9.77, 4.92, 6.1], [7.46, 6.12, 8.0], [6.73, 8.29, 10.18], [4.26, 1.71, 8.71], [0.15, 5.33, 3.02], [8.75, 1.23, 4.34], [9.56, 8.65, 7.38], [3.62, 9.78, 10.3], [5.27, 1.36, 5.01], [7.1, 2.96, 9.56], [7.77, 6.07, 2.53], [2.54, 2.31, 2.84], [7.2, 3.98, 4.63], [1.48, 7.33, 5.37], [9.7, 8.9, 4.04], [6.27, 2.36, 1.72], [6.72, 10.52, 7.6], [1.11, 2.84, 7.66], [4.42, 4.55, 6.85], [8.71, 10.69, 1.3], [4.69, 7.81, 7.68], [6.75, 9.23, 4.62]], "O": [[0.24, 0.99, 8.42], [2.01, 1.52, 1.14], [8.87, 10.8, 7.68], [4.93, 8.4, 0.49], [1.48, 6.32, 1.56], [3.61, 5.81, 5.02], [5.87, 6.88, 9.17], [4.64, 10.37, 4.37], [7.86, 7.87, 3.52], [7.02, 0.36, 5.6], [2.97, 3.14, 7.06], [0.54, 2.15, 5.89], [5.43, 3.37, 5.46], [0.25, 9.34, 8.4], [1.51, 3.88, 3.24], [7.67, 8.76, 8.35], [2.61, 10.78, 8.74], [5.84, 9.01, 6.45], [1.52, 10.7, 6.44], [8.14, 10.34, 3.42], [10.41, 0.06, 4.71], [1.15, 7.01, 7.33], [5.28, 3.48, 8.32], [7.08, 4.13, 2.52], [1.51, 5.95, 9.8], [2.16, 4.01, 0.62], [5.35, 9.43, 8.99], [6.23, 5.79, 4.13], [2.41, 8.64, 3.8], [3.28, 8.43, 6.1], [6.46, 6.57, 0.98], [10.85, 4.32, 7.63], [10.87, 8.15, 0.07], [9.02, 5.4, 4.07], [9.25, 6.67, 7.1], [8.57, 7.09, 9.82], [10.4, 9.67, 2.27], [9.02, 3.02, 5.11], [8.41, 9.04, 5.72], [6.93, 2.02, 3.85], [7.7, 4.74, 9.24], [4.76, 0.86, 6.9], [7.75, 4.72, 6.48], [5.58, 2.99, 0.05], [2.99, 8.12, 9.0], [0.55, 5.53, 5.08], [2.2, 2.49, 9.45], [2.03, 0.91, 4.12], [4.53, 2.17, 3.04], [8.16, 2.71, 0.48], [9.4, 6.55, 1.47], [8.27, 8.79, 0.66], [2.43, 9.45, 0.92], [0.2, 7.44, 3.48], [5.7, 6.23, 6.83], [9.35, 0.21, 10.34], [6.89, 0.5, 1.32], [3.78, 6.04, 0.09], [3.4, 5.99, 7.89], [10.82, 2.59, 0.05], [9.95, 4.11, 1.94], [8.86, 2.3, 8.71], [4.26, 6.38, 2.47], [4.28, 0.68, 10.42], [6.36, 1.13, 8.84], [5.01, 8.0, 4.18], [9.5, 1.55, 2.32], [10.84, 8.56, 5.71]], "Si": [[9.39, 7.58, 0.21], [1.56, 2.6, 0.04], [4.85, 6.84, 1.02], [9.62, 2.78, 1.16], [3.74, 9.02, 4.63], [2.24, 5.59, 0.31], [2.14, 6.78, 8.56], [0.91, 0.73, 5.26], [4.73, 6.36, 4.02], [9.49, 0.86, 8.86], [1.2, 10.55, 8.03]]}}, "density": {"method": "The volume that VASP's r²SCAN+rVV10 gave after the learned potential's quench.", "known_error": "It was 4% from the measured density (root mean square) in 45 oxide glasses and dense films.", "g_per_cm3": 7.07}, "thermal_conductivity": {"method": "Calculated by the harmonic theory of Allen and Feldman, in r²SCAN+rVV10 without spin, by our plane-wave PAW DFT code. That relaxed the cell's atoms again at its volume, to 0.003 eV/Å, and found its force constants by perturbation theory, at 500 eV and Γ. They were interpolated to 4×4×4 wavevectors, with the long-ranged forces of the Born charges. A mode's diffusivity sums its couplings to the others by the heat flux, and we gave that sum's delta function a Gaussian's standard deviation of 1.2 meV, which is four spacings of the lower half of the modes. The modes have Bose–Einstein statistics, and the structure is frozen at every temperature. Anharmonicity, the long free paths of sound waves, any electrons' heat and a film's interfaces are left out.", "known_error": "It usually reads low, and it failed its check on films. For about 55 bulk oxide glasses at room temperature, it gave a median 0.8 of the measured value, and 0.65 to 1.1 for eight in ten. About a quarter of those were measured as diffusivities, which we multiplied by our own heat capacities. For 19 oxide and nitride films the median was 0.8 too, but that range was 0.5 to 1.6, and it predicted the changes between one laboratory's films no better than assuming none. In–Zn and In–Ga–Zn oxides read 0.45 to 0.75, and no oxide of Hf or Zr could be checked. Other temperatures are nearly unchecked, and the cold values can be much lower still, as Si₃N₄'s was at 100 K.", "at_300_k_w_per_m_k": 0.683, "along_x_y_and_z_at_300_k_w_per_m_k": [0.67, 0.729, 0.649], "by_temperature_w_per_m_k": {"100 K": 0.338, "150 K": 0.463, "200 K": 0.558, "250 K": 0.63, "300 K": 0.683, "400 K": 0.753, "500 K": 0.794, "600 K": 0.82}}, "dielectric_response": {"method": "Perturbation theory in r²SCAN+rVV10 by our DFT code, on a shifted 2×2×2 mesh, with the ions' part from the harmonic modes at Γ. One soft mode can dominate that part in a cell.", "known_error": "These weren't themselves checked against measurements. In 356 oxide cells both constants were a median 2% above those of a method in VASP, whose static constant erred by about 25% against measured oxides. That one was 1.6 to 1.8 times too high for five of nine films with much La or Zr, and only 0.4 to 0.6 of the four highest measured constants, those of Nb₂O₅, SrTa₂O₆, LaLuO₃ and a bismuth borate.", "electronic_dielectric_constant": 3.61, "static_dielectric_constant": 13.1, "mean_born_charges_e": {"Hf": 4.79, "O": -2.19, "Si": 3.5}}, "run_times": ["r²SCAN+rVV10 relaxation, perturbation theory with a field and Allen–Feldman sums in our DFT code (102 atoms): 774 s on 16 vCPUs (AMD EPYC)."]}